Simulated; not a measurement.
{"material": "amorphous Ag₅Se₇₀Te₂₅", "nominal_atomic_percent": {"Ag": 5.0, "Se": 70.0, "Te": 25.0}, "how_its_cells_were_made": "The learned potential PET-MAD-S 1.6 cooled 6 melts of about 100 atoms (starting temperature 700 to 800 K) at 5.5 to 6 K/ps, under 1 GPa and with its pressure corrected to DFT's, to 45% of their starting temperature, and then to 300 K in a few ps. VASP, in r²SCAN+rVV10 without spin, then relaxed each glass's atoms and volume at 0 K. The melts were cooled under a load, which was chosen to bring six trial glasses near their measured densities. So fast a quench leaves more disorder than a real glass has, and the composition may really crystallise or unmix.", "cell": "Number 3 of 5. One cell's values scatter about the glass's.", "atoms_in_the_cell": {"Ag": 6, "Se": 71, "Te": 25}, "structure": {"method": "A learned potential's quench, last relaxed in r²SCAN+rVV10 by our DFT code.", "cubic_cell_side_angstrom": 14.396, "positions_angstrom": {"Ag": [[2.86, 12.82, 4.76], [12.09, 1.37, 5.33], [3.92, 3.64, 11.83], [10.53, 4.81, 0.37], [2.04, 7.09, 13.49], [7.54, 0.91, 13.74]], "Se": [[1.28, 8.1, 4.17], [4.44, 2.07, 3.39], [10.78, 4.96, 3.05], [4.31, 10.75, 3.94], [12.05, 2.45, 7.75], [13.01, 13.22, 4.58], [1.72, 8.34, 11.2], [12.81, 9.15, 10.35], [4.04, 12.38, 8.03], [1.97, 6.25, 10.18], [13.79, 1.86, 13.2], [4.92, 6.17, 12.04], [6.9, 7.32, 1.56], [13.11, 10.65, 13.57], [12.37, 6.08, 11.46], [6.98, 13.46, 3.49], [6.16, 6.37, 6.54], [7.58, 3.44, 2.12], [1.79, 13.52, 2.25], [8.2, 12.85, 10.12], [11.37, 3.93, 11.3], [10.03, 0.02, 9.76], [11.46, 7.24, 3.23], [5.19, 0.61, 9.4], [3.83, 12.36, 12.54], [10.91, 2.13, 0.65], [9.3, 5.04, 7.78], [0.36, 10.22, 4.4], [1.7, 4.55, 12.88], [6.22, 12.1, 7.27], [1.38, 0.36, 5.86], [12.6, 8.35, 6.56], [0.81, 4.45, 7.47], [6.67, 14.31, 11.13], [1.02, 11.4, 10.08], [9.39, 0.74, 5.37], [8.46, 4.69, 3.91], [5.42, 2.4, 13.69], [3.11, 8.16, 1.17], [7.8, 1.7, 6.77], [9.95, 12.98, 6.4], [11.07, 13.11, 13.19], [1.4, 2.51, 8.88], [6.44, 10.58, 11.3], [11.68, 12.71, 9.96], [14.28, 5.84, 9.06], [10.8, 12.02, 4.48], [11.92, 6.83, 13.68], [3.77, 1.13, 0.47], [14.11, 5.23, 1.79], [1.42, 11.18, 6.28], [3.81, 5.67, 3.9], [3.36, 2.22, 7.57], [8.9, 7.39, 12.41], [8.95, 1.52, 1.92], [13.45, 2.47, 3.38], [4.21, 6.46, 7.93], [9.41, 8.11, 5.43], [1.84, 11.13, 13.28], [7.4, 12.68, 14.1], [6.07, 8.98, 9.63], [9.74, 10.29, 8.51], [10.29, 8.69, 1.83], [7.84, 3.89, 11.72], [11.75, 4.7, 7.4], [8.71, 2.99, 8.59], [14.0, 7.15, 0.46], [1.0, 13.64, 9.3], [10.7, 8.46, 9.77], [13.8, 9.6, 8.14], [8.28, 8.78, 7.43]], "Te": [[13.69, 13.72, 2.02], [2.69, 0.26, 12.61], [5.01, 3.25, 9.32], [9.71, 12.33, 0.88], [7.91, 5.59, 14.06], [6.06, 10.04, 5.69], [13.18, 13.44, 8.01], [5.54, 4.21, 5.19], [13.96, 6.49, 5.43], [5.11, 0.16, 4.86], [2.26, 10.68, 1.36], [3.41, 10.13, 9.57], [6.75, 5.82, 10.46], [8.41, 9.77, 3.64], [14.33, 13.77, 13.18], [1.61, 3.59, 0.83], [4.12, 4.91, 1.52], [1.29, 2.43, 4.53], [5.89, 11.72, 1.91], [10.15, 1.11, 12.74], [5.44, 8.69, 0.06], [12.69, 11.01, 1.59], [8.23, 9.74, 13.09], [13.12, 2.23, 10.54], [2.87, 8.59, 7.18]]}}, "density": {"method": "The volume that VASP's r²SCAN+rVV10 gave after the learned potential's quench.", "known_error": "It was about 4% under the measured density in 32 chalcogenide glasses and films.", "g_per_cm3": 5.26}, "thermal_conductivity": {"method": "Calculated by the harmonic theory of Allen and Feldman, in r²SCAN+rVV10 without spin, by our plane-wave PAW DFT code. That relaxed the cell's atoms again at its volume, to 0.003 eV/Å, and found its force constants by perturbation theory, at 420 eV and Γ. They were interpolated to 4×4×4 wavevectors. The long-ranged forces of the Born charges are left out in this cell, where the filled and empty levels at that k-point, which may be a defect's, lie within 0.5 eV, and the levels there are smeared by 0.05 eV. A mode's diffusivity sums its couplings to the others by the heat flux, and we gave that sum's delta function a Gaussian's standard deviation of 0.3 meV, which is four spacings of the lower half of the modes. The modes have Bose–Einstein statistics, and the structure is frozen at every temperature. Anharmonicity, the long free paths of sound waves, any electrons' heat and a film's interfaces are left out.", "known_error": "It usually reads low, and it failed its check on changes. For about 35 chalcogenide glasses and films at room temperature, it gave a median of about 0.75 of the measured value, and 0.6 to 1.15 for eight in ten. Most bulk selenides read about 0.7, as did Ge₂Sb₂Te₅, the best-measured film, while one laboratory's films and two Te-rich glasses mostly read high. It followed the changes among bulk Ge–Ga–Se glasses, but among like tellurides it did worse than assuming none. Other temperatures are unchecked, and many such glasses soften or crystallise below 600 K.", "at_300_k_w_per_m_k": 0.155, "along_x_y_and_z_at_300_k_w_per_m_k": [0.163, 0.153, 0.149], "by_temperature_w_per_m_k": {"100 K": 0.146, "150 K": 0.151, "200 K": 0.153, "250 K": 0.154, "300 K": 0.155, "400 K": 0.156, "500 K": 0.156, "600 K": 0.156}}, "notes_on_the_results": {"remarks": ["One melt gave no relaxation. The relaxation stalled."]}, "run_times": ["r²SCAN+rVV10 relaxation, perturbation theory and Allen–Feldman sums in our DFT code (102 atoms): 4,208 s on 16 vCPUs (AMD EPYC)."]}